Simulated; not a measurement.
{"formula": "Zn2SnO4", "space_group": "P4_122", "property": "dielectric response", "method": {"name": "r²SCAN perturbation theory, at 0 K", "program": "dft", "known_error": "In our tests against measurements, in r²SCAN, electronic permittivities of main-group and closed-shell compounds were typically 4% too high (65 crystals), and static ones under 20 were 4% off (85, mostly measured at room temperature)."}, "notes": ["The indices and the reflectance, at normal incidence, hold well below the gap and above the vibrations, and the polarisability is by Clausius and Mossotti's relation. A single permittivity is a mean over directions, and the single index and the reflectance follow from the mean electronic permittivity. The principal indices are listed lowest first, and the birefringence is their spread.", "Tensors have x along a and y in the plane of a and b, and a Born tensor is that of the atom at its site's listed position, with a row for each direction of the field. An element's sites are numbered in the structure's order.", "The listed frequencies are harmonic, at Γ and transverse, with each degenerate set given once. Stability away from Γ wasn't calculated.", "The static permittivity is for a cell that keeps its shape, so it leaves out any part from a piezoelectric strain.", "The values leave out spin–orbit coupling.", "The remaining notes are on the crystal's structure and ground state.", "The gap of an oxide of Zn, Cd, In or tetravalent Sn in r²SCAN is often half the real one."], "values": {"static_permittivity": 11.0, "electronic_permittivity": 4.09, "ionic_permittivity": 6.87, "refractive_index": 2.02, "principal_refractive_indices": [2.021, 2.022, 2.022], "birefringence": 0.001, "reflectance_below_the_gap": 0.114, "electronic_polarisability_Å3_per_formula_unit": 9.81, "static_permittivity_tensor": [[10.9, 0, 0], [0, 10.9, 0], [0, 0, 11.0]], "electronic_permittivity_tensor": [[4.09, 0, 0], [0, 4.09, 0], [0, 0, 4.08]], "born_charges_e": [{"site": "Zn1", "mean": 2.22, "tensor": [[2.47, 0, -0.29], [0, 1.95, 0], [-0.22, 0, 2.25]]}, {"site": "Zn2", "mean": 2.33, "tensor": [[2.34, -0.01, 0.13], [-0.01, 2.34, -0.13], [-0.03, 0.03, 2.32]]}, {"site": "Sn", "mean": 3.83, "tensor": [[4.02, 0, 0.44], [0, 3.66, 0], [0.52, 0, 3.8]]}, {"site": "O1", "mean": -2.07, "tensor": [[-2.29, -0.14, -0.24], [-0.13, -1.98, 0.04], [-0.28, 0.04, -1.94]]}, {"site": "O2", "mean": -2.12, "tensor": [[-1.88, 0.16, -0.08], [0.16, -2.23, -0.18], [-0.11, -0.13, -2.24]]}], "infrared_active_frequencies_cm-1": [90, 96, 133, 147, 149, 153, 157, 166, 182, 191, 233, 246, 275, 282, 284, 314, 326, 346, 389, 397, 410, 427, 456, 496, 505, 523, 543, 559, 571, 617, 639], "permittivity_that_each_adds": [0.03, 0.0, 0.14, 0.02, 0.01, 0.3, 0.13, 0.02, 0.14, 0.0, 0.58, 0.01, 0.13, 0.21, 0.15, 0.95, 1.06, 0.53, 0.76, 0.33, 0.4, 0.03, 0.12, 0.02, 0.33, 0.04, 0.38, 0.01, 0.01, 0.0, 0.02], "other_optical_frequencies_cm-1": [88, 100, 106, 109, 144, 166, 169, 170, 213, 227, 233, 263, 292, 302, 333, 356, 372, 401, 441, 475, 476, 478, 498, 504, 510, 564, 578, 609, 642, 658], "highest_polar_longitudinal_frequency_cm-1": 657}, "measured": ["Measured on Zn2SnO4 (Fd-3m): electronic permittivity 4.13 (film, optical reflectance).", "Measured on Zn2SnO4 (Fd-3m): electronic permittivity 4.06 (film, optical reflectance).", "Measured on Zn2SnO4 (inverse spinel, Fd-3m): highest zone-centre phonon 667 cm⁻¹ (ceramic, 300 K, Raman spectroscopy).", "Measured on Zn2SnO4 (Fd-3m): refractive index 2."], "structure": {"cell": {"a": 6.133, "c": 8.616}, "sites": [["Zn", "4a", 0, 0.2248, 0], ["Zn", "4c", 0.2539, 0.2539, 0.375], ["Sn", "4b", 0.5, 0.2339, 0], ["O", "8d", 0.0103, 0.2553, 0.756], ["O", "8d", 0.2574, 0.4775, 0.9901]], "relaxed_in": "r²SCAN", "starting_structure": "a calculated one from the Alexandria database"}, "ground_state": {"method": "r²SCAN", "program": "dft", "energy_above_hull_meV_per_atom": 8, "magnetic_order": "none"}, "notes_on_the_results": {"notes": ["Of the 6.87 that the ions add to the mean permittivity, 1.06 comes from the vibration at 326 cm⁻¹ (kinetic energy 82% O and 11% Sn), 0.95 from that at 314 cm⁻¹ (86% O and 11% Sn) and 0.76 from that at 389 cm⁻¹ (89% O). The lowest vibration that adds 0.1 or more is at 133 cm⁻¹ (63% Zn and 30% Sn), and adds 0.14. The polar vibrations' mean frequency, weighted by what each adds and taken over inverse squares, is 281 cm⁻¹.", "The lowest optical vibration's kinetic energy is 56% Sn and 36% Zn, and the highest one's 99% O."]}, "run_times": {"this_property": ["r²SCAN DFPT Γ-point phonons, permittivity and Born charges with their ground state (28 atoms, 54 k-points, 96-point k-mesh for the field's response in a reduced basis): 28 min on 16 vCPUs (AMD EPYC)."]}}